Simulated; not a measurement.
{"formula": "UIrSi", "space_group": "Pnma", "property": "altermagnetism and spin splitting", "method": {"name": "r²SCAN", "program": "dft", "known_error": "Its classing of a given order agreed with a second analysis for all 137 antiferromagnets in our tests, so it is as sure as the calculated order and structure."}, "notes": ["The values leave out spin–orbit coupling.", "The remaining notes are on the crystal's structure and ground state.", "A partly filled 5f shell has several states in r²SCAN, and a calculation can end in one that is up to 0.1 eV per atom above the lowest, with another gap and another ranking of the magnetic orders. In our tests, r²SCAN's volumes for metals with moments on uranium ran from 4% too small to 7% too large.", "The moments on uranium are the spins alone, without the orbital moment, which opposes the spin and is usually as large or larger. The real moments on uranium, and their order, may be quite different, and in many such metals they vanish.", "DFT can miss strong correlation in the 5f bands of uranium, so the real states at the Fermi level may be quite different.", "r²SCAN can give a metal moments that are too large, or that the real one lacks, and can choose the wrong order."], "caution": "The crystal's structure or ground state is in some doubt; see the notes after the results.", "values": {"is_altermagnet": false, "largest_spin_moment_within_a_sphere_μB": 1.89, "best_other_order_less_best_altermagnet_meV_per_magnetic_atom": -79}, "structure": {"cell": {"a": 6.976, "b": 4.261, "c": 7.402}, "sites": [["U", "4c", 0.0114, 0.25, 0.2056], ["Ir", "4c", 0.2837, 0.25, 0.911], ["Si", "4c", 0.1797, 0.25, 0.5844]], "relaxed_in": "r²SCAN", "starting_structure": "a calculated one from the Materials Project"}, "ground_state": {"method": "r²SCAN", "program": "dft", "energy_above_hull_meV_per_atom": 8, "magnetic_order": "antiferromagnetic"}, "notes_on_the_results": {"notes": ["In the calculated order, spins are opposed in all of the U–U pairs at 3.55 Å and in half at 3.72 Å. The real crystal's pattern can be another.", "It isn't an altermagnet, since a translation takes one spin's atoms to the other's, which makes the two spins' bands the same at every k-point. Of the orders that were searched, the best altermagnet lies 79 meV per U higher. That compares the best order of each sort on the structure and k-points of the search's rougher runs, and so leaves out what each gains by relaxing.", "The remaining notes are on the crystal's structure and ground state.", "The crystal lies 8 meV per atom above another structure of this formula, one from our own calculations in space group Imm2."]}}